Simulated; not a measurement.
{"formula": "MgRh", "space_group": "Pm-3m", "property": "electron–phonon coupling and superconductivity", "method": {"name": "Harmonic phonons and their coupling to the electrons by linear response in r²SCAN, without spin–orbit coupling, and then the isotropic Eliashberg equations, with an assumed μ* of 0.13, the conventional value (arXiv:cond-mat/9604124), which we take at the phonons' root mean square energy", "program": "dft", "known_error": "In our tests on 39 superconductors it gave 0.3 to 5.5 times the measured transition temperature, and typically 1.3 times, on 20 its λ was typically 1.5 times the value inferred from experiment, and a few metals that hardly superconduct, or don't, got transitions of up to 12 K."}, "notes": ["The mesh of phonons stands for a supercell 13 Å wide. The electrons' smearing of 0.4 eV, with which the phonons were calculated, can hide a weak charge-density wave. For the sums over the Fermi surface, the phonons and their coupling were interpolated onto a much denser mesh.", "With an eighth of the points on the mesh for the Fermi surface, λ comes out within 1%. The full mesh's density of states is within 3% of the converged one. The phonons' own mesh wasn't refined. At q = (0.5, 0, 0) and q = (0.5, 0.5, 0) in the reciprocal axes of the cell that is given, where a distortion would double the primitive cell, the phonons are merely interpolated, so an instability there could be missed.", "A transition temperature of zero means that none was found down to 0.1 K."], "values": {"electron_phonon_coupling_lambda": 0.19, "lambda_by_the_element_that_moves": {"Mg": 0.04, "Rh": 0.15}, "three_lowest_branches_share_of_lambda_percent": 88, "most_strongly_coupled_share_of_the_zone_that_gives_half_of_lambda_percent": 38, "superconducting_temperature_K": 0.0, "superconducting_temperature_at_other_mu_star_K": {"0.10": 0, "0.16": 0}, "superconducting_temperature_anisotropic_K": 0.0, "sommerfeld_coefficient_with_phonon_enhancement_mJ_per_K2_per_mol_of_formula_units": 2.5, "states_of_both_spins_at_fermi_level_per_eV_per_atom": 0.45, "plasma_energy_eV": 7.2, "root_mean_square_fermi_speed_1e6_m_per_s": 0.81, "coupling_weighted_logarithmic_mean_phonon_energy_meV": 15, "coupling_weighted_root_mean_square_phonon_energy_meV": 18, "lambda_times_mean_square_phonon_energy_meV2": 63, "phonon_energy_below_which_half_of_lambda_lies_meV": 14, "highest_phonon_energy_meV": 41}, "structure": {"cell": {"a": 3.09}, "sites": [["Mg", "1a", 0, 0, 0], ["Rh", "1b", 0.5, 0.5, 0.5]], "relaxed_in": "r²SCAN", "starting_structure": "a measured one from the Crystallography Open Database"}, "ground_state": {"method": "r²SCAN", "program": "dft", "energy_above_hull_meV_per_atom": 0, "magnetic_order": "none"}, "run_times": {"this_property": ["r²SCAN single point (2 atoms, 500 k-points): 2 s on 4 vCPUs (Intel Xeon 6975P-C).", "r²SCAN relaxation, 2 runs (2 atoms): 4 s (3,456 k-points, 3 steps) and 4 s (6,750 k-points, 2 steps) on 4 vCPUs.", "r²SCAN DFPT electron–phonon coupling with its ground state, Boltzmann resistivity and Eliashberg equations (2 atoms, 1,458 k-points, 54-point q-mesh, 21,296-point fine k- and q-mesh): 5.3 min on 16 vCPUs (AMD EPYC).", "Together these used 86 vCPU-minutes."]}}